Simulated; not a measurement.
{"formula": "AgInSe2", "space_group": "I-42d", "property": "point defect", "of": {"defect": "Mn on In's site"}, "method": {"name": "DD-RSH-CAM supercell at one k-point, with the atoms held where r²SCAN+rVV10 left them after a search in PBEsol, and corrected for its size", "program": "VASP 6.6.1, with our DFT code for the band gap and the permittivities, and pydefect 0.10.1 for the correction", "known_error": "Only four levels of V to Ni in semiconductors were checked, which were 0.5 eV from measured ones on average and up to 1.2."}, "notes": ["Those differ slightly, which adds to the error of any difference between the runs, and can by itself fail a check.", "Where Mn has a partly filled d or f shell, its levels are less sure, since its structures and spins are r²SCAN's, and a hybrid too can misplace such a shell.", "Only the nearest neighbours are listed, so longer bonds may be left out.", "The remaining notes are on the crystal's structure and ground state.", "r²SCAN+rVV10 puts Cu's and Ag's filled d levels too high, so such a compound's gap is typically 0.6 to 1.1 eV too narrow, and can close."], "caution": "Some of these results are doubtful; see the notes after them.", "structure": {"cell": {"a": 6.117, "c": 11.803}, "sites": [["Ag", "4a", 0, 0, 0], ["In", "4b", 0, 0, 0.5], ["Se", "8d", 0.2555, 0.25, 0.125]], "relaxed_in": "r²SCAN+rVV10", "starting_structure": "a measured one from the Crystallography Open Database"}, "values": {"host_band_gap_eV": 1.3, "stable_charges": [0, -1], "transition_levels": [{"charges": "0/-1", "above_valence_band_eV": null, "below_conduction_band_eV": null}]}, "ground_state": {"method": "r²SCAN+rVV10", "program": "our DFT code", "energy_above_hull_meV_per_atom": 0, "magnetic_order": "none"}, "notes_on_the_results": {"notes": ["Charges from +4 to −2 were calculated, in a supercell of 48 atoms whose images lie 11.3 Å apart. There, at one mean-value k-point, away from Γ, VASP relaxed 35 defect structures with PBEsol, and then, with r²SCAN+rVV10, the best at each charge that the defect held. A relaxation stops, often at its first step in the second functional, once it is predicted to gain under 4 meV more in the first or 8 meV in the second, and that gain is counted. One that runs out of steps may have up to 50 meV left. The size correction (after Kumagai and Oba) uses a static permittivity of 10.5 to 11.1 by axis, from our DFT code's perturbation theory with r²SCAN. That functional gives this crystal a direct gap of only 0.41 eV, so the permittivity is a rough one, from a coarse k-mesh that avoids the points of high symmetry.", "VASP then ran DD-RSH-CAM on three of the defect's structures and on the perfect cell, with the atoms held. Those are the states that were stable in r²SCAN or might become so, and the hybrid hasn't tested any other charge. The valence-band top is the perfect cell's highest level, moved by r²SCAN's step from its k-point to the true top, and the gap of 1.3 eV is DD-RSH-CAM's by our DFT code. DD-RSH-CAM's share of exact exchange falls from 100% at short range to 12% at long range, which is the inverse of the crystal's electronic permittivity, and is half way between at 0.4 Å.", "A carrier is widely spread in the hybrid. In so small a cell its exchange with itself and the size correction then make its level too deep, so that isn't settled. In our tests such acceptors came out 0.15 to 0.35 eV deeper than measured.", "As the Fermi level rises through the gap, the defect's charge goes from 0 to −1. (0/−1) isn't settled, and came out 0.20 eV above the valence-band top and 1.10 eV below the conduction-band bottom. No positive state was found to be stable in the gap (though the crossing (+1/0) lies only 0.11 eV inside the valence band).", "Counting from the valence-band top, the study from r²SCAN+rVV10's energies, in HSE06's gap of 0.9 eV, has (0/−1) at 0.12 eV. That puts (0/−1) 0.81 eV below HSE06's conduction-band bottom. Not all of that study's levels are settled.", "At a charge of 0, with four unpaired electrons and 86% of the atoms' spin on one Mn, it has 4 Se at 2.48 Å, where In had 4 Se at 2.60 Å. At a charge of −1, with five unpaired electrons and 98% of the atoms' spin on one Mn, it has 4 Se at 2.51 Å, where In had 4 Se at 2.60 Å.", "At a charge of +1, DD-RSH-CAM leaves a force of 1.0 eV/Å, net of any in the perfect cell, on an atom of a localised state that misses being stable by 0.11 eV, so that state might gain up to some tenths of an eV by relaxing. At a charge of 0 a carrier has a wide orbital, which in so small a cell gains up to 0.20 eV too much by exchange with itself, so it may be bound that much less."]}, "run_times": {"this_property": ["Our DFT code, r²SCAN DFPT permittivity and Born charges with their ground state (8 atoms, 200 k-points, further k-points of its own for the field's response): 52 s on 16 vCPUs (AMD EPYC).", "Our DFT code, RPA@r²SCAN dielectric matrix at one q-point with its ground state (8 atoms, 4 k-points, 921 empty bands, 150 eV screening cutoff): 22 s on 16 vCPUs (AMD EPYC).", "Our DFT code, DD-RSH-CAM single point (8 atoms, 75 k-points): 71 s on 16 vCPUs (AMD EPYC).", "Our DFT code, r²SCAN single point, 2 runs (8 atoms): 8 s (75 k-points) and 14 s (200 k-points) on 4 vCPUs.", "Our DFT code, r²SCAN single point with band energies, 3 runs (8 atoms, 5×5×5 k-mesh): from 10 s (bands at 3 k-points) to 20 s (bands at 70 k-points) on 4 vCPUs (AMD EPYC), summing to 40 s.", "Our DFT code, HSE06 single point, 2 runs (8 atoms, 75 k-points): 35 to 37 s each on 16 vCPUs (AMD EPYC).", "Our DFT code, r²SCAN DFPT permittivity and Born charges with their ground state (8 atoms, 75 k-points): 2.3 min on 16 vCPUs (AMD EPYC).", "Our DFT code, r²SCAN DFPT Γ-point phonons with their ground state (8 atoms, 75 k-points): 11 min on 16 vCPUs (AMD EPYC).", "pydefect, finite-size charge corrections, 38 runs: 2 to 3 s each on 4 vCPUs, summing to 82 s.", "Its runs, timed or not, include those on the perfect crystal, and the semilocal search for the defect's structures."]}}